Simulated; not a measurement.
{"formula": "Sc2Ru12P7", "space_group": "P-6", "property": "plasma frequency and Fermi velocity", "method": {"name": "r²SCAN", "program": "The DFT code and BoltzTraP2 26.3.1", "known_error": "In our tests on 28 metals, its plasma frequencies missed the measured ones by 13% in the median and were mostly too high, most of all in the magnets Fe and FeSn, at 1.7 and 2.6 times the measured."}, "notes": ["BoltzTraP2 interpolated the bands from 234 irreducible k-points. The sums over the Fermi surface are at 300 K, without spin–orbit coupling. The plasma frequency is Drude's, unscreened. All electrons are taken to have one mean free path λ, which isn't calculated. Correlations that make electrons heavier are left out."], "values": {"plasma_frequency_eV": 2.01, "rms_fermi_velocity_1e5_m_per_s": 2.07, "resistivity_times_mean_free_path_1e-16_ohm_m2": 27.5, "lowest_plasma_frequency_eV": 1.35, "highest_plasma_frequency_eV": 2.91, "resistivity_times_mean_free_path_along_best_axis_1e-16_ohm_m2": 14.0, "resistivity_times_mean_free_path_along_worst_axis_1e-16_ohm_m2": 52.8}, "structure": {"cell": {"a": 9.29, "c": 3.889}, "sites": [["Sc", "1a", 0, 0, 0], ["Sc", "1d", "1/3", "2/3", 0.5], ["Ru", "3j", 0.0933, 0.4016, 0], ["Ru", "3j", 0.3927, 0.2241, 0], ["Ru", "3k", 0.0594, 0.7791, 0.5], ["Ru", "3k", 0.5445, 0.1254, 0.5], ["P", "1e", "2/3", "1/3", 0], ["P", "3j", 0.0941, 0.643, 0], ["P", "3k", 0.2642, 0.0511, 0.5]], "relaxed_in": "r²SCAN", "starting_structure": "a calculated one from the Materials Project"}, "ground_state": {"method": "r²SCAN", "program": "dft", "energy_above_hull_meV_per_atom": 0, "magnetic_order": "none"}, "notes_on_the_results": {"notes": ["The plasma frequency is 1.35 eV in the ab plane and 2.91 along c, with a root mean square of 2.01.", "The resistivity times λ is 52.8 × 10⁻¹⁶ Ω m² in the ab plane and 14.0 along c, with a harmonic mean of 27.5."]}, "run_times": {"this_property": ["r²SCAN single point with band energies, 5 runs (21 atoms, 250 k-points): from 22 s (bands at 35 k-points) to 72 s (bands at 320 k-points) on 16 vCPUs (AMD EPYC), summing to 3.9 min.", "BoltzTraP2, band interpolation and Boltzmann transport, 3 runs (21 atoms, 8 bands): from 3 s (35 irreducible k-points) to 3 s (234 irreducible k-points) on 4 vCPUs (AMD EPYC), summing to 9 s.", "Together these used 63 vCPU-minutes."]}}